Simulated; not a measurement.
{"film": "amorphous In–Ga–Zn oxide (In:Ga:Zn = 2:1:2)", "defect": "one added H", "method": "Plane-wave PAW DFT in VASP 6.6.1, with the potentials In_d, Ga_d_GW, Zn, O and H, at 450 eV, in a periodic amorphous cell of about 72 metal atoms, made self-consistent at the one k-point (¼, ¼, ¼). Each run begins with a rough one in PBEsol, which in a charged cell gives a BRMIX warning, as it starts from neutral atoms. Every run is a single point at a structure that r²SCAN relaxed in our DFT code, in a cell that a learned potential had quenched. A defect's structure is a minimum from a search about one site. It needn't be the lowest there, nor its charge the stable one. The cell has one defect for about 100 O, and a uniform background cancels any charge. Its O are matched to the perfect film's by the least movement, which also names any vacant site, and a distance from the defect is from the nearest of that site and its H. r²SCAN and LAK are meta-GGAs, and HSE06 is a screened hybrid. A shift is a core electron's binding energy, as XPS sees it, less its element's mean in the perfect cell. An initial-state shift has no hole, and is that of the depth of r²SCAN's 1s level, for the metals too. A shift with the hole comes from the cost in total energy of taking an electron from one atom's O 1s, In 3d, Ga 2p or Zn 2p shell and out of the cell, while the valence electrons relax, without spin, and the atoms and the other core electrons are held. That cost less the 1s level's depth is set against its mean over eight O, or two atoms of that metal, drawn at random from the perfect cell, and the difference is added to the initial-state shift. A defect's cell is aligned with the perfect one on the levels of the half of the atoms that lie furthest from the defect. The atoms described are any hydroxyl's O, the nearest metal to any H on metal and, where electrons are trapped, the nearby metal or pair of metals whose spheres gain most s electrons in r²SCAN. Beside an H, those must also match the metals that hold the electrons in our DFT code. If that leaves no O or no metal, the most changed one is added, which is that within 4 Å whose 1s level the defect moves most, up or down. In, Ga and Zn count as bonded to O within 2.65, 2.35 and 2.5 Å, and to H within 2.45, 2.2 and 2.25, and H to O within 1.3.", "film's_making": "The film is modelled by 7 cubic, periodic and stoichiometric cells of 161 atoms, with no surface and no hydrogen of their own. A learned potential cooled each from a melt, at 10 K/ps from 1,900 to 700 K, at no pressure. 1 more of this film's cells was dropped for beginning to crystallise. r²SCAN relaxed the cells to zero pressure, though a cube keeps a shear stress of about 1 GPa, and aged them: it put a vacancy (neutral, and +2) or a proton at each O, or a hydride beside each metal atom, relaxed, undid that and relaxed again, and kept any form that was over 0.04 eV lower with no O–O or metal–metal bond. A wider search can still find lower ones. A sputtered or ALD film isn't made so, and its structure may differ.", "known_errors": "An initial-state shift can have the wrong sign beside a defect: in our first 450 or so defects, r²SCAN's hole added 0.4 to 1.0 eV at a hydroxyl, and took 0.3 to 1.0 eV from a metal with trapped electrons, 0.2 ± 0.1 from a hydride's metal and 0.1 ± 0.2 from an O beside a vacancy. Beside a charged defect that was alone, with no free carriers, the shifts would be roughly 0.2 eV higher for each positive charge and lower for each negative one, which can be 100% of them, and that isn't added. The few drawn atoms leave the zero of the shifts with a hole unsure by about 0.04 eV, or 8% of a shift of 0.5 eV. In five defects' cells, a cutoff of 600 eV or four k-points moved r²SCAN's shifts by at most 0.01 eV, or 2% of their mean size. Between gases, such shifts were within about 5% of those of PySCF with all electrons, though each metal had only two or three gases. No larger cell was tried, and no second code has repeated a film.", "lab_check": "Against hydroxyls' measured O 1s shifts in eight crystalline hydroxides and oxyhydroxides, r²SCAN's were 14% (0.16 eV) off on average, mostly too small, which passes our bar of 25%. LAK's and HSE06's were 12% off. In amorphous InGaZnO₄, ZnGa₂O₄ and ZnAl₂O₄, seven separations of O 1s from a metal's line, less the same in that metal's own oxide, were 92% (0.23 eV) off in r²SCAN, which misses that bar, though the sources themselves scatter by 0.1 to 0.3 eV. The shifts of metal–metal bonds in GaSe and InSe had the right sign and were 33% too small, but are too few for a test. No shift at a vacancy or a hydride was checked.", "series": "XPS shifts: added H atoms in amorphous In–Ga–Zn oxide (In:Ga:Zn = 2:1:2)", "cell": {"name": "cell 2, site 106", "atoms_with_no_defect": "In28 Ga14 Zn28 O91", "side_Å": 12.71, "film's_density_g/cm³": 6.03}, "charge": "−1", "hydrogen_is": "a hydroxyl", "atoms_within_4_Å_of_the_defect_or_described_below,_by_their_numbers_in_this_cell,_xyz_in_Å": "H 161: 0.00 0.00 0.00; O 159: -0.09 0.53 -0.80; O 115: -0.99 -2.05 -0.60; Zn 45: 1.42 -0.12 -2.08; O 153: -2.01 0.22 1.59; In 25: 0.83 2.55 -0.24; Ga 30: -1.53 -0.94 -2.01; O 157: 0.54 -1.98 1.90; Ga 38: -2.65 1.25 0.13; O 143: 1.93 -1.81 -1.35; Ga 29: -0.78 0.97 2.77; In 2: 0.86 -2.96 0.03; O 106: -2.88 -0.07 -1.12; O 102: 2.49 1.32 -1.37; Zn 62: -2.40 -1.75 1.03; O 127: -1.57 2.74 0.17; O 144: -0.65 0.02 -3.30; O 149: 1.07 1.33 3.13; Zn 67: 2.36 -1.70 2.33; Zn 64: 3.75 0.46 -0.16; Zn 65: 2.28 2.47 1.86; O 141: 3.66 -0.99 1.15", "about_this_form": ["In r²SCAN this form's highest filled level lies over the conduction edge or within 0.3 eV of it, so in a larger cell the band may take its electrons.", "Its H is bonded as at charge +1, and metals nearby trap the two further electrons. Except in Ga-rich films with no In, such forms nearly always lie over their site's form at +1 in HSE06, even with the Fermi level at the conduction edge.", "The film doesn't go back once this defect is undone, so its changes include a lasting rearrangement."], "atoms": [{"line": "O 1s of atom 159", "is": "a hydroxyl's O", "neighbours_(and_how_many_O_each_metal_has)": "Zn at 2.08 Å (5 O), In at 2.29 Å (4 O); H at 0.967 Å", "from_the_defect_Å": 0.97, "in_the_perfect_film": "Ga at 1.89 Å (5 O), Zn at 1.96 Å (5 O), In at 2.10 Å (5 O)", "moved_from_there_Å": 1.88, "initial-state_shift_in_r²SCAN_eV": 0.06, "of_which_the_change_from_the_perfect_film_eV": 0.39, "shift_with_the_hole_eV": {"r²SCAN": 0.71, "LAK": 0.83, "HSE06": 0.67}}, {"line": "In 3d of atom 25", "is": "a metal with a share of the trapped electrons", "neighbours": "O at 2.19, 2.29, 2.36 and 2.45 Å; nearest metal Zn at 2.55 Å", "from_the_defect_Å": 2.69, "in_the_perfect_film": "O at 2.10, 2.13, 2.15, 2.22 and 2.28 Å; nearest metal Zn at 3.02 Å", "moved_from_there_Å": 0.53, "s_electrons_gained_in_r²SCAN": 0.23, "initial-state_shift_in_r²SCAN_eV": 0.1, "of_which_the_change_from_the_perfect_film_eV": -0.23, "shift_with_the_hole_eV": {"r²SCAN": -0.53, "LAK": -0.52, "HSE06": -0.66}}], "other_atoms_within_4_Å": {"columns": "the atom (and its neighbours), its distance from the defect in Å, its initial-state shift in r²SCAN, and the change in that from the perfect film, in eV", "rows": ["O 115 (In2GaZn) 2.35 0.12 -0.12", "Zn 45 (5 O, was 4 O) 2.52 -0.22 -0.48", "O 153 (Ga2Zn) 2.57 0.67 0.49", "Ga 30 (4 O) 2.69 0.07 -0.11", "O 157 (InGaZn) 2.80 0.06 0.15", "Ga 38 (4 O) 2.93 0.14 0.19", "O 143 (In2Zn, was In2Zn2) 2.97 -0.80 -0.40", "Ga 29 (4 O, was 5 O) 3.04 0.72 0.52", "In 2 (5 O) 3.08 -0.31 -0.10", "O 106 (Ga2Zn) 3.09 0.06 -0.04", "O 102 (In2Zn2) 3.14 -0.29 -0.38", "Zn 62 (5 O) 3.14 0.40 0.09", "O 127 (In2GaZn, was InGaZn) 3.16 0.05 0.23", "O 144 (InGa2Zn) 3.36 0.28 -0.61", "O 149 (In2GaZn) 3.56 0.26 0.46", "Zn 67 (4 O) 3.73 -0.29 -0.09", "Zn 64 (4 O, was 5 O) 3.78 -0.21 -0.08", "Zn 65 (3 O, was 4 O) 3.84 0.59 0.16", "O 141 (InZn3) 3.96 -0.57 -0.29"]}, "initial-state_shifts_in_r²SCAN_of_the_cell's_90_O_other_than_a_hydroxyl's": {"mean_change_from_the_perfect_film_of_the_10_within_4_Å_eV": -0.05, "greatest_eV": {"here": 0.84, "at_the_same_sites_in_the_perfect_film": 0.9}, "number_over_+0.8_eV": {"here": 1, "at_the_same_sites_in_the_perfect_film": 1}}, "rough_addition_to_the_shifts_beside_the_defect_if_it_were_alone,_with_no_background_or_free_carriers,_as_a_point_charge_in_the_film's_calculated_static_permittivity_eV": -0.2, "mean_seconds_for_one_hole_on_16_vCPUs,_with_the_last_two_starting_from_r²SCAN's_orbitals": {"the start in PBEsol": 233, "r²SCAN": 362, "LAK": 550, "HSE06": 2768}, "run_times": ["r²SCAN ground state, with core levels and field gradients, in VASP, 2 runs (161 to 162 atoms): 639 to 680 s each on 16 vCPUs (AMD EPYC).", "single points with a core hole in r²SCAN, then LAK, then HSE06, in VASP, 2 runs (162 atoms): 3,661 to 4,169 s each on 16 vCPUs (AMD EPYC).", "LAK ground state, with core levels and field gradients, in VASP (162 atoms): 675 s on 16 vCPUs (Intel Xeon).", "HSE06 ground state, with core levels and field gradients, in VASP (162 atoms): 3,376 s on 16 vCPUs (Intel Xeon)."]}